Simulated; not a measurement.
{"formula": "Ba4Au3", "space_group": "R-3m", "property": "electric field gradients and quadrupole couplings", "method": {"name": "r²SCAN", "program": "dft", "known_error": "These runs use's own PAW data, which differ from the ground state's."}, "notes": ["The gradients are for atoms at rest. Vzz is the tensor's principal value of largest size. A coupling is the size of eQVzz/h, for the isotope's tabulated quadrupole moment Q (Stone, IAEA, INDC(NDS)-0833, 2021). A site's number counts its element's sites in the structure's order.", "Spin–orbit coupling is left out, which can move the gradients at and beside Au. In our tests it moved some heavy elements' by next to nothing, and Bi's in Bi₂Se₃ by over half."], "caution": "Some of these results are doubtful; see the notes after them.", "values": {"sites": {"Ba1": {"Vzz_1e21_V_per_m2": -2.52, "asymmetry": 0.0, "isotope": "137Ba", "quadrupole_coupling_size_MHz": 14.4, "highest_NQR_line_MHz": 7.18}, "Ba2": {"Vzz_1e21_V_per_m2": 3.33, "asymmetry": 0.0, "isotope": "137Ba", "quadrupole_coupling_size_MHz": 19.0, "highest_NQR_line_MHz": 9.51}, "Au1": {"Vzz_1e21_V_per_m2": 2.41, "asymmetry": 0.0, "Vzz_axis": "along c (towards a neighbouring Ba)", "isotope": "197Au", "quadrupole_coupling_size_MHz": 31.8, "highest_NQR_line_MHz": 15.9}, "Au2": {"Vzz_1e21_V_per_m2": -6.27, "asymmetry": 0.0, "Vzz_axis": "along c (towards a neighbouring Ba)", "isotope": "197Au", "quadrupole_coupling_size_MHz": 82.9, "highest_NQR_line_MHz": 41.4}}}, "structure": {"cell": {"a": 5.624, "c": 27.855}, "sites": [["Ba", "6c", 0, 0, 0.1223], ["Ba", "6c", 0, 0, 0.3725], ["Au", "3a", 0, 0, 0], ["Au", "6c", 0, 0, 0.2456]], "relaxed_in": "r²SCAN", "starting_structure": "a calculated one from the Alexandria database"}, "ground_state": {"method": "r²SCAN", "program": "dft", "energy_above_hull_meV_per_atom": 20, "magnetic_order": "none"}, "notes_on_the_results": {"notes": ["By Löwdin's projections in the DFT code, Au1's d orbitals hold 9.70 electrons, and dxy + dx²−y² − (dxz + dyz)/2 − dz² is 0.00, with z along the axis of Vzz; Au2's d orbitals hold 9.71 electrons, and dxy + dx²−y² − (dxz + dyz)/2 − dz² is 0.00, with z along the axis of Vzz. These counts move charge from anions to cations, so they compare only between sites with like neighbours, and to about 0.03 electron. A positive imbalance makes Vzz more positive, but uneven p orbitals, which aren't counted, often outweigh it.", "The gradient at Au1 and Au2 is less sure than the known error says. Those of linear gold(I) were 11 to 38% too small, and those of square-planar gold(III) up to 1.9 mm/s off, most of all where the measured one is near zero.", "At Ba1 and Ba2, a coarser mesh of k-points may change the gradient by up to a quarter, or by 0.04 × 10²¹ V/m² where it is small."]}, "run_times": {"this_property": ["r²SCAN single point with electric field gradients (7 atoms, 1,728 k-points): 81 s on 4 vCPUs (Intel Xeon).", "r²SCAN single point with electric field gradients on a coarser k-mesh as a check (7 atoms, 864 k-points): 42 s on 4 vCPUs (Intel Xeon).", "r²SCAN single point (7 atoms, 392 k-points): 25 s on 4 vCPUs (AMD EPYC).", "Together these used 9.9 vCPU-minutes."]}}